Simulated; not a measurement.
{"formula": "BaSr2In2Sb4", "space_group": "C2/m", "property": "orbital make-up of the electronic states", "method": {"name": "r²SCAN+rVV10, with Löwdin's projections of the states", "program": "our DFT code", "known_error": "In our tests on 61 crystals, our DFT code and VASP agreed within 0.05 eV on a centre and 1 point on a share nine times in ten, but another choice of orbitals often changes a share by 10 to 60% of itself, and typically moves a centre by 0.1 eV, or by 0.3 for an early metal's d and 0.7 for a metal's p."}, "notes": ["Our DFT code projects the states on free atoms' orbitals, made orthogonal by Löwdin's method, and our own script averages over energy, so counts and shares are approximate.", "A shell's centre is the mean energy of the middle 80% of its filled states, over all its element's atoms, and its marks are the means around their 10% and 90% points. Its count includes its share of the bonds, so a formally empty shell has one too.", "Energies are from the Fermi level, and states are counted down to −17 eV. A shell may have gaps between its marks, so its centre is a mean and needn't be a level. Weight in a distant band can pull a mark far out, and the centre too.", "Densities of states are of both spins, and are converged to about 5%, except beside narrow peaks and in dips. Those at the Fermi level are averaged over about 0.1 eV, so beside a steep edge they take in its tail.", "The rest of the states lies in shells that aren't named, such as most elements' outer s, or in no orbital, as between the atoms. Most metals' empty p shells aren't projected on, so their neighbours' counts and shares take in part of that weight.", "The empty d shells of Ba and Sr are projected on for the shares, and not for the counts.", "The d shells of Ba and Sr are wide enough to take in part of the neighbours' states, so their weight at the Fermi level can be too high.", "These states are calculated without spin–orbit coupling, which would split Ba 5p, In 5p and Sb 5p."], "structure": {"cell": {"a": 17.25, "b": 4.651, "c": 8.105, "beta": 108.73}, "sites": [["Ba", "2a", 0, 0, 0], ["Sr", "4i", 0.1278, 0, 0.5513], ["In", "4i", 0.3309, 0, 0.0069], ["Sb", "4i", 0.2196, 0, 0.2253], ["Sb", "4i", 0.4808, 0, 0.3013]], "relaxed_in": "r²SCAN+rVV10", "starting_structure": "a calculated one from the Alexandria database"}, "values": {"filled_shells": {"Ba 5p": {"electrons_per_atom": 6.0, "centre_eV": -13.79, "lower_mark_eV": -13.9, "upper_mark_eV": -13.2}, "In 5s": {"electrons_per_atom": 1.3, "centre_eV": -5.84, "lower_mark_eV": -10.1, "upper_mark_eV": -1.8}, "In 5p": {"electrons_per_atom": 1.9, "centre_eV": null, "lower_mark_eV": null, "upper_mark_eV": -1.4}, "Sb 5s": {"electrons_per_atom": 1.7, "centre_eV": -9.13, "lower_mark_eV": -10.3, "upper_mark_eV": -5.2}, "Sb 5p": {"electrons_per_atom": 4.2, "centre_eV": -2.33, "lower_mark_eV": -4.8, "upper_mark_eV": -0.9}}, "states_at_the_fermi_level_per_eV_per_atom": 0.084, "mean_states_per_eV_per_atom_in_ranges_from_the_fermi_level": {"−1.5 to 0 eV": 0.41, "−0.3 to 0 eV": 0.081, "0 to 0.3 eV": 0.092, "0 to 1.5 eV": 0.4}, "shares_at_the_fermi_level_percent": {"Sb 5p": 41, "In 5s": 22, "In 5p": 12, "Sr 4d": 8, "Ba 5d": 6, "Sb 5s": 5, "the rest": 7}, "states_at_the_fermi_level_per_eV_per_atom_of_its_element": {"Ba 5d": 0.042, "Sr 4d": 0.031, "In 5s": 0.082, "In 5p": 0.047, "Sb 5s": 0.01, "Sb 5p": 0.077}}, "ground_state": {"method": "r²SCAN+rVV10", "program": "our DFT code", "energy_above_hull_meV_per_atom": 61, "magnetic_order": "none"}, "notes_on_the_results": {"notes": ["Part of In 5p lies far down, among the s bands, which pull its lower mark down to −9.8 eV, and can pull its centre too, which comes out at −4.28 eV, so neither is given as a value.", "Within 1.5 eV of the Fermi level the density of states, per eV and atom and averaged over about 0.1 eV, is highest (0.71) at the lower end of that range. Within 1.5 eV of the Fermi level it is lowest (0.067) at −0.10 eV."]}, "run_times": {"this_property": ["Our DFT code, r²SCAN+rVV10 single point with density of states, 2 runs (9 atoms, 320 k-points, 2,025-point k-mesh for the density of states): 83 to 88 s each on 16 vCPUs (AMD EPYC).", "Of these, the runs added for the analysis of the shells (methods run: r²SCAN+rVV10) used 22 vCPU-minutes.", "Of these, the runs added for the analysis of the Fermi level (methods run: r²SCAN+rVV10) used 23 vCPU-minutes.", "A calculation may also rest on runs that weren't added for it."]}}